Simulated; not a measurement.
{"formula": "TlS3Cl", "space_group": "P-1", "property": "relaxed structure and formation energy", "method": {"name": "r²SCAN+rVV10", "program": "our DFT code", "known_error": "On crystals of molecules or chains in our tests, it missed measured formation enthalpies by 0.07 eV per atom and volumes by 3% on average. Its competing phases and elements may have used any of our builds. Put on one zero, their energies agreed within 0.13 meV per atom in nine of ten, but about one magnetic run in fifty ended in another state."}, "notes": ["A learned potential took the relaxation's first steps, and DFT finished it. No distortion of lower symmetry was looked for, except any that an order of spins or orbitals brings, so the crystal may be unstable against one.", "The values with spin–orbit coupling rest on a further run, with no atom moved. All the others leave it out. In our tests on six compounds, our DFT code and VASP differed by 0.01 eV per atom on average in the coupling's effect on the formation energy.", "The hull is built from a list of measured and predicted phases of these elements, in the same method. Most of those were relaxed by a learned potential and then loosely by DFT, which in a few left the potential's cell as it was.", "Without spin–orbit coupling, which lowers free atoms of Tl, Pb, Bi and Po, the cohesive energy is too high.", "A label such as S1 counts that element's sites, in the structure's order.", "The formation energy is relative to hcp Tl, orthorhombic S₈ and Cl₂ molecules.", "Our list of phases has no other structure of this formula, so none was compared.", "Without spin–orbit coupling, the gap in r²SCAN+rVV10 of a halide of Tl or Pb is typically about 10% too narrow."], "caution": "Some of these results are doubtful; see the notes after them.", "structure": {"cell": {"a": 4.396, "b": 8.005, "c": 7.754, "alpha": 104.75, "beta": 95.01, "gamma": 93.84}, "sites": [["Tl", "2i", 0.1935, 0.4274, 0.24], ["S", "2i", 0.1258, 0.9664, 0.2358], ["S", "2i", 0.2221, 0.199, 0.7215], ["S", "2i", 0.4176, 0.8087, 0.0887], ["Cl", "2i", 0.284, 0.7014, 0.5761]], "relaxed_in": "r²SCAN+rVV10", "before_relaxation": {"source": "a calculated one from the Alexandria database", "space_group": "P-1", "cell": {"a": 4.42, "b": 9.139, "c": 9.3, "alpha": 116.72, "beta": 95.42, "gamma": 91.36}, "sites": [["Tl", "2i", 0.1881, 0.3905, 0.2714], ["S", "2i", 0.0467, 0.8961, 0.2163], ["S", "2i", 0.2758, 0.2119, 0.7073], ["S", "2i", 0.3517, 0.7176, 0.116], ["Cl", "2i", 0.2862, 0.705, 0.5754]]}}, "values": {"formation_energy_eV_per_atom": -0.426, "energy_above_hull_meV_per_atom": 59, "cohesive_energy_eV_per_atom": 3.01, "band_gap_eV": 2.17, "gap_is_direct": false, "least_direct_gap_eV": 2.29, "density_g_per_cm3": 4.26, "volume_Å3_per_atom": 26.17, "magnetic_order": "none", "formation_energy_with_spin_orbit_eV_per_atom": -0.395, "band_gap_with_spin_orbit_eV": 2.14, "least_direct_gap_with_spin_orbit_eV": 2.25, "dimensions_of_bonding": 1, "is_polar": false, "nearest_neighbours_Å": {"S–S": 2.06, "Tl–Cl": 2.91}, "neighbours": {"Tl": "3 Cl (1 at 2.91, 1 at 2.92 and 1 at 2.98 Å) [distorted TlCl₃ trigonal pyramid]", "S1": "2 S at 2.06 and 2.07 Å (106° apart)", "S2": "2 S at 2.06 and 2.08 Å (104° apart)", "S3": "2 S at 2.07 and 2.08 Å (104° apart)", "Cl": "3 Tl (1 at 2.91, 1 at 2.92 and 1 at 2.98 Å)"}, "lowest_mixture_of_other_formulas": [{"formula": "S", "share_of_atoms": 0.6}, {"formula": "TlCl", "space_group": "Pm-3m", "share_of_atoms": 0.4, "formation_energy_eV_per_atom": -1.214, "structure_is_from": "the Materials Project"}], "energy_above_that_mixture_meV_per_atom": 59}, "notes_on_the_results": {"notes": ["The crystal's relaxation moved far from the starting structure.", "Through its 3 Cl, Tl shares edges with 2 Tl, and corners with 2 Tl (Tl–Cl–Tl 97°). That count leaves out S.", "The strongest bonds, judged by their lengths, form chains, and the shortest contact between those is S–Cl at 3.34 Å.", "No moments survive from a start with parallel spins.", "The band gap is indirect, from a point near k = (0.35, 0, −0.44) to a point near k = (0.4, −0.47, 0.41). The least direct gap lies at a point near k = (0.35, −0.4, 0.39). Here k is in the reciprocal axes of the conventional cell."]}, "run_times": {"relaxation_and_ground_state": ["The learned potential PET-MAD, first guess at the structure, which DFT may not use (10 atoms): 18 s on 4 vCPUs (AMD EPYC).", "Our DFT code, r²SCAN+rVV10 single point (10 atoms, 45 k-points, spin-polarised): 8 s on 16 vCPUs (Intel Xeon).", "Our DFT code, r²SCAN+rVV10 single point (10 atoms, 24 k-points): 10 s on 4 vCPUs (Intel Xeon).", "Our DFT code, r²SCAN+rVV10 relaxation, 3 runs (10 atoms): from 7 s (48 k-points, 5 steps) to 34 s (45 k-points, 17 steps) on 16 vCPUs (Intel Xeon), summing to 48 s.", "Our DFT code, r²SCAN+rVV10 single point with band energies, 3 runs (10 atoms, 48 k-points): from 5 s (bands at 83 k-points) to 8 s (bands at 171 k-points) on 16 vCPUs (Intel Xeon), summing to 18 s.", "Our DFT code, r²SCAN+rVV10+SOC single point with band energies (10 atoms, 24 k-points, bands at 17 k-points): 9 s on 16 vCPUs (Intel Xeon).", "Together these used 24 vCPU-minutes."]}}